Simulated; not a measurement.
{"material": "amorphous Sn₀.₈Zr₀.₂O₂ on 4H-SiC", "family": "amorphous insulators on GaN and silicon carbide", "design": {"channel": "4H-SiC", "host": "Sn", "guest": "Zr", "share": 0.2, "nitrogen": 0}, "what": "one periodic stack of amorphous Sn₀.₈Zr₀.₂O₂ and 4H-SiC(0001), with two interfaces", "formula": "Sn28Zr7C120H24O82Si120", "method": "Quenched from the melt with the learned potential PET-MAD, and partly relaxed in r²SCAN with the channel's inner planes held. The barriers use this stack's line-up, HSE06 edges for the channel, and dielectric-dependent PBE0 edges for the vibrating glass. The channel is two mirrored halves, whose backs are capped with hydrogen and face each other across a gap.", "check_against_measurements": {"summary": "Barriers for holes were compared with 18 photoemission values from three groups, mostly of simple oxides on GaN. A change of insulator within one group's values was 0.63 eV off, against 1.03 eV for predicting no change, but among the metal oxides alone it was hardly better than predicting no change. Barriers for electrons failed the same check (1.6 eV off, no better than no change), and oxynitrides, the interface's own dipole and the other properties are unchecked.", "properties": {"barrier for holes": {"bar": "missed, with an error in a change of 0.63 eV, where 0.5 was allowed and predicting no change gives 1.03", "least_change_taken_as_resolved": "0.65 eV"}}, "failed": {"barrier for electrons": "an error in a change of 1.63 eV, against a bar of 0.50 and 1.60 for predicting no change"}}, "known_limit": "Against 12 measured cases on GaN and SiC, ten of this method's conduction edges were within about 0.8 eV, as often high as low. MgO's was about 3 eV too low, and that of an oxide of Al and Ti 1.5 eV too high. So a change in the barrier for electrons between insulators was no better than predicting none.", "caveats": ["By our own rule, a cell is partly crystallised if its cations' strongest Bragg peak is over half a perfect crystal's. Glassy ones have 0.15 to 0.4 of it, and some lie between.", "The hybrid's gaps of these glasses can miss those of real films by about 2 eV either way. Silica's is 9.9 eV against a measured 8.9 (Afanas'ev and Stesmans, 2000), and MgO's barriers on GaN are 2.3 eV for holes and 0.1 for electrons, against a measured 1.2 and 2.8 (Supardan and colleagues, 2019)."], "quench_ps": 14.1, "partly_crystallised": false, "strongest_bragg_peak_of_the_cations": 0.3, "barriers_ev": {"electrons": -1.75, "holes": 2.102}, "r2scan_gap_at_one_k_point_ev": 1.379, "largest_force_left_ev_angstrom": 0.076, "structure_from_learned_potential": {"lattice_angstrom": [[9.228, 5.328, 0.0], [-9.228, 5.328, 0.0], [0.0, 0.0, 45.491]], "sites_fractional": [["Si", 0.0021, 0.5046, 0.602], ["Si", 0.1686, 0.8363, 0.6033], ["Si", 0.997, 0.0094, 0.6011], ["Si", 0.1673, 0.3369, 0.6017], ["Si", 0.3341, 0.6699, 0.6029], ["Si", 0.3309, 0.1661, 0.6021], ["Si", 0.5008, 0.5067, 0.6031], ["Si", 0.6704, 0.8367, 0.6033], ["Si", 0.5013, 0.0048, 0.6036], ["Si", 0.6655, 0.3376, 0.6041], ["Si", 0.8317, 0.6663, 0.604], ["Si", 0.8309, 0.1703, 0.6026], ["C", 0.1679, 0.6696, 0.5884], ["C", 0.3341, 0.0012, 0.5885], ["C", 0.1675, 0.1712, 0.5876], ["C", 0.3333, 0.5036, 0.5886], ["C", 0.5015, 0.8361, 0.5899], ["C", 0.4995, 0.3369, 0.5897], ["C", 0.6685, 0.6697, 0.5887], ["C", 0.8295, 0.0041, 0.5876], ["C", 0.6661, 0.1716, 0.5891], ["C", 0.8334, 0.5016, 0.5892], ["C", 0.9993, 0.8374, 0.5904], ["C", 0.9994, 0.3355, 0.5888], ["Si", 0.167, 0.6672, 0.5472], ["Si", 0.3335, 0.9999, 0.5474], ["Si", 0.167, 0.1675, 0.5468], ["Si", 0.3334, 0.5007, 0.5472], ["Si", 0.5003, 0.8338, 0.5478], ["Si", 0.5002, 0.334, 0.5478], ["Si", 0.6672, 0.6673, 0.5475], ["Si", 0.8321, 0.0005, 0.5468], ["Si", 0.6663, 0.1676, 0.5475], ["Si", 0.8329, 0.5, 0.5475], ["Si", 0.9997, 0.8339, 0.548], ["Si", 0.9997, 0.3335, 0.5472], ["C", 0.1667, 0.5, 0.5333], ["C", 0.3333, 0.8333, 0.5333], ["C", 0.1667, 1.0, 0.5333], ["C", 0.3333, 0.3333, 0.5333], ["C", 0.5, 0.6667, 0.5333], ["C", 0.5, 0.1667, 0.5333], ["C", 0.6667, 0.5, 0.5333], ["C", 0.8333, 0.8333, 0.5333], ["C", 0.6667, 1.0, 0.5333], ["C", 0.8333, 0.3333, 0.5333], ["C", 0.0, 0.6667, 0.5333], ["C", 0.0, 0.1667, 0.5333], ["Si", 0.1667, 0.5, 0.4917], ["Si", 0.3333, 0.8333, 0.4917], ["Si", 0.1667, 1.0, 0.4917], ["Si", 0.3333, 0.3333, 0.4917], ["Si", 0.5, 0.6667, 0.4917], ["Si", 0.5, 0.1667, 0.4917], ["Si", 0.6667, 0.5, 0.4917], ["Si", 0.8333, 0.8333, 0.4917], ["Si", 0.6667, 1.0, 0.4917], ["Si", 0.8333, 0.3333, 0.4917], ["Si", 0.0, 0.6667, 0.4917], ["Si", 0.0, 0.1667, 0.4917], ["C", 0.1667, 0.6667, 0.4779], ["C", 0.3333, 0.0, 0.4779], ["C", 0.1667, 0.1667, 0.4779], ["C", 0.3333, 0.5, 0.4779], ["C", 0.5, 0.8333, 0.4779], ["C", 0.5, 0.3333, 0.4779], ["C", 0.6667, 0.6667, 0.4779], ["C", 0.8333, 0.0, 0.4779], ["C", 0.6667, 0.1667, 0.4779], ["C", 0.8333, 0.5, 0.4779], ["C", 0.0, 0.8333, 0.4779], ["C", 0.0, 0.3333, 0.4779], ["Si", 0.1667, 0.6667, 0.4364], ["Si", 0.3333, 0.0, 0.4364], ["Si", 0.1667, 0.1667, 0.4364], ["Si", 0.3333, 0.5, 0.4364], ["Si", 0.5, 0.8333, 0.4364], ["Si", 0.5, 0.3333, 0.4364], ["Si", 0.6667, 0.6667, 0.4364], ["Si", 0.8333, 0.0, 0.4364], ["Si", 0.6667, 0.1667, 0.4364], ["Si", 0.8333, 0.5, 0.4364], ["Si", 0.0, 0.8333, 0.4364], ["Si", 0.0, 0.3333, 0.4364], ["C", 1.0, 0.5, 0.4226], ["C", 0.1667, 0.8333, 0.4226], ["C", 0.0, 0.0, 0.4226], ["C", 0.1667, 0.3333, 0.4226], ["C", 0.3333, 0.6667, 0.4226], ["C", 0.3333, 0.1667, 0.4226], ["C", 0.5, 0.5, 0.4226], ["C", 0.6667, 0.8333, 0.4226], ["C", 0.5, 1.0, 0.4226], ["C", 0.6667, 0.3333, 0.4226], ["C", 0.8333, 0.6667, 0.4226], ["C", 0.8333, 0.1667, 0.4226], ["Si", 1.0, 0.5, 0.381], ["Si", 0.1667, 0.8333, 0.381], ["Si", 0.0, 0.0, 0.381], ["Si", 0.1667, 0.3333, 0.381], ["Si", 0.3333, 0.6667, 0.381], ["Si", 0.3333, 0.1667, 0.381], ["Si", 0.5, 0.5, 0.381], ["Si", 0.6667, 0.8333, 0.381], ["Si", 0.5, 1.0, 0.381], ["Si", 0.6667, 0.3333, 0.381], ["Si", 0.8333, 0.6667, 0.381], ["Si", 0.8333, 0.1667, 0.381], ["C", 0.1667, 0.6667, 0.3672], ["C", 0.3333, 0.0, 0.3672], ["C", 0.1667, 0.1667, 0.3672], ["C", 0.3333, 0.5, 0.3672], ["C", 0.5, 0.8333, 0.3672], ["C", 0.5, 0.3333, 0.3672], ["C", 0.6667, 0.6667, 0.3672], ["C", 0.8333, 0.0, 0.3672], ["C", 0.6667, 0.1667, 0.3672], ["C", 0.8333, 0.5, 0.3672], ["C", 0.0, 0.8333, 0.3672], ["C", 0.0, 0.3333, 0.3672], ["H", 0.1667, 0.6667, 0.3436], ["H", 0.3333, 0.0, 0.3436], ["H", 0.1667, 0.1667, 0.3436], ["H", 0.3333, 0.5, 0.3436], ["H", 0.5, 0.8333, 0.3436], ["H", 0.5, 0.3333, 0.3436], ["H", 0.6667, 0.6667, 0.3436], ["H", 0.8333, 0.0, 0.3436], ["H", 0.6667, 0.1667, 0.3436], ["H", 0.8333, 0.5, 0.3436], ["H", 0.0, 0.8333, 0.3436], ["H", 0.0, 0.3333, 0.3436], ["Si", 0.0026, 0.5031, 0.9996], ["Si", 0.1676, 0.8359, 0.9997], ["Si", 0.9978, 0.999, 0.0005], ["Si", 0.1696, 0.3371, 0.9995], ["Si", 0.338, 0.6725, 0.9982], ["Si", 0.3324, 0.1694, 0.9995], ["Si", 0.5002, 0.5038, 0.0005], ["Si", 0.6696, 0.837, 0.0014], ["Si", 0.4996, 0.0031, 0.0004], ["Si", 0.6649, 0.3356, 0.9981], ["Si", 0.83, 0.6646, 0.9981], ["Si", 0.8335, 0.1685, 0.0006], ["C", 0.1699, 0.6697, 0.0132], ["C", 0.3338, 0.0036, 0.0139], ["C", 0.1663, 0.1688, 0.0134], ["C", 0.3335, 0.5039, 0.0135], ["C", 0.5014, 0.837, 0.0138], ["C", 0.4997, 0.3353, 0.0135], ["C", 0.6675, 0.6687, 0.0143], ["C", 0.8344, 0.0033, 0.0149], ["C", 0.6665, 0.1697, 0.0133], ["C", 0.8328, 0.4999, 0.0129], ["C", 0.9981, 0.8315, 0.0133], ["C", 0.0019, 0.335, 0.0136], ["Si", 0.1675, 0.6672, 0.0547], ["Si", 0.3334, 0.0007, 0.0552], ["Si", 0.1667, 0.1672, 0.055], ["Si", 0.3331, 0.5009, 0.055], ["Si", 0.4996, 0.8336, 0.0552], ["Si", 0.5002, 0.3335, 0.0549], ["Si", 0.6671, 0.6669, 0.0553], ["Si", 0.8336, 0.0007, 0.0557], ["Si", 0.6666, 0.1676, 0.055], ["Si", 0.8329, 0.4999, 0.0546], ["Si", 0.9992, 0.8324, 0.0548], ["Si", 0.0005, 0.3336, 0.0551], ["C", 0.1667, 0.5, 0.0691], ["C", 0.3333, 0.8333, 0.0691], ["C", 0.1667, 1.0, 0.0691], ["C", 0.3333, 0.3333, 0.0691], ["C", 0.5, 0.6667, 0.0691], ["C", 0.5, 0.1667, 0.0691], ["C", 0.6667, 0.5, 0.0691], ["C", 0.8333, 0.8333, 0.0691], ["C", 0.6667, 1.0, 0.0691], ["C", 0.8333, 0.3333, 0.0691], ["C", 0.0, 0.6667, 0.0691], ["C", 0.0, 0.1667, 0.0691], ["Si", 0.1667, 0.5, 0.1107], ["Si", 0.3333, 0.8333, 0.1107], ["Si", 0.1667, 1.0, 0.1107], ["Si", 0.3333, 0.3333, 0.1107], ["Si", 0.5, 0.6667, 0.1107], ["Si", 0.5, 0.1667, 0.1107], ["Si", 0.6667, 0.5, 0.1107], ["Si", 0.8333, 0.8333, 0.1107], ["Si", 0.6667, 1.0, 0.1107], ["Si", 0.8333, 0.3333, 0.1107], ["Si", 0.0, 0.6667, 0.1107], ["Si", 0.0, 0.1667, 0.1107], ["C", 0.1667, 0.6667, 0.1246], ["C", 0.3333, 0.0, 0.1246], ["C", 0.1667, 0.1667, 0.1246], ["C", 0.3333, 0.5, 0.1246], ["C", 0.5, 0.8333, 0.1246], ["C", 0.5, 0.3333, 0.1246], ["C", 0.6667, 0.6667, 0.1246], ["C", 0.8333, 0.0, 0.1246], ["C", 0.6667, 0.1667, 0.1246], ["C", 0.8333, 0.5, 0.1246], ["C", 0.0, 0.8333, 0.1246], ["C", 0.0, 0.3333, 0.1246], ["Si", 0.1667, 0.6667, 0.1661], ["Si", 0.3333, 0.0, 0.1661], ["Si", 0.1667, 0.1667, 0.1661], ["Si", 0.3333, 0.5, 0.1661], ["Si", 0.5, 0.8333, 0.1661], ["Si", 0.5, 0.3333, 0.1661], ["Si", 0.6667, 0.6667, 0.1661], ["Si", 0.8333, 0.0, 0.1661], ["Si", 0.6667, 0.1667, 0.1661], ["Si", 0.8333, 0.5, 0.1661], ["Si", 0.0, 0.8333, 0.1661], ["Si", 0.0, 0.3333, 0.1661], ["C", 1.0, 0.5, 0.1798], ["C", 0.1667, 0.8333, 0.1798], ["C", 0.0, 0.0, 0.1798], ["C", 0.1667, 0.3333, 0.1798], ["C", 0.3333, 0.6667, 0.1798], ["C", 0.3333, 0.1667, 0.1798], ["C", 0.5, 0.5, 0.1798], ["C", 0.6667, 0.8333, 0.1798], ["C", 0.5, 1.0, 0.1798], ["C", 0.6667, 0.3333, 0.1798], ["C", 0.8333, 0.6667, 0.1798], ["C", 0.8333, 0.1667, 0.1798], ["Si", 1.0, 0.5, 0.2214], ["Si", 0.1667, 0.8333, 0.2214], ["Si", 0.0, 0.0, 0.2214], ["Si", 0.1667, 0.3333, 0.2214], ["Si", 0.3333, 0.6667, 0.2214], ["Si", 0.3333, 0.1667, 0.2214], ["Si", 0.5, 0.5, 0.2214], ["Si", 0.6667, 0.8333, 0.2214], ["Si", 0.5, 1.0, 0.2214], ["Si", 0.6667, 0.3333, 0.2214], ["Si", 0.8333, 0.6667, 0.2214], ["Si", 0.8333, 0.1667, 0.2214], ["C", 0.1667, 0.6667, 0.2353], ["C", 0.3333, 0.0, 0.2353], ["C", 0.1667, 0.1667, 0.2353], ["C", 0.3333, 0.5, 0.2353], ["C", 0.5, 0.8333, 0.2353], ["C", 0.5, 0.3333, 0.2353], ["C", 0.6667, 0.6667, 0.2353], ["C", 0.8333, 0.0, 0.2353], ["C", 0.6667, 0.1667, 0.2353], ["C", 0.8333, 0.5, 0.2353], ["C", 0.0, 0.8333, 0.2353], ["C", 0.0, 0.3333, 0.2353], ["H", 0.1667, 0.6667, 0.2588], ["H", 0.3333, 0.0, 0.2588], ["H", 0.1667, 0.1667, 0.2588], ["H", 0.3333, 0.5, 0.2588], ["H", 0.5, 0.8333, 0.2588], ["H", 0.5, 0.3333, 0.2588], ["H", 0.6667, 0.6667, 0.2588], ["H", 0.8333, 0.0, 0.2588], ["H", 0.6667, 0.1667, 0.2588], ["H", 0.8333, 0.5, 0.2588], ["H", 0.0, 0.8333, 0.2588], ["H", 0.0, 0.3333, 0.2588], ["O", 0.6511, 0.7037, 0.9181], ["Sn", 0.2386, 0.2607, 0.9273], ["O", 0.1886, 0.061, 0.9156], ["O", 0.6273, 0.4722, 0.7078], ["Sn", 0.6554, 0.1552, 0.9332], ["O", 0.0121, 0.5036, 0.9643], ["O", 0.4952, 0.5064, 0.965], ["Sn", 0.5084, 0.8575, 0.7133], ["O", 0.6949, 0.8481, 0.6388], ["O", 0.1755, 0.8281, 0.6386], ["O", 0.9189, 0.9705, 0.724], ["O", 0.8216, 0.3489, 0.6846], ["Sn", 0.491, 0.7341, 0.856], ["O", 0.67, 0.9753, 0.9201], ["Zr", 0.3538, 0.0133, 0.767], ["O", 0.2541, 0.7743, 0.7771], ["O", 0.1267, 0.1822, 0.7777], ["Sn", 0.2396, 0.6477, 0.81], ["O", 0.2968, 0.0845, 0.8554], ["O", 0.0138, 0.511, 0.6386], ["O", 0.5983, 0.9641, 0.8528], ["O", 0.1724, 0.3452, 0.9627], ["Sn", 0.7875, 0.6849, 0.8717], ["Zr", 0.4651, 0.3621, 0.8676], ["O", 0.0065, 0.9877, 0.8463], ["O", 0.1344, 0.4757, 0.9051], ["O", 0.0492, 0.2354, 0.8274], ["Sn", 0.1664, 0.1212, 0.8195], ["O", 0.6648, 0.3406, 0.6408], ["O", 0.7918, 0.0191, 0.8001], ["O", 0.41, 0.22, 0.7581], ["Sn", 0.6422, 0.5151, 0.9361], ["O", 0.6148, 0.8151, 0.7481], ["O", 0.5068, 0.5551, 0.8618], ["O", 0.1787, 0.9582, 0.7994], ["O", 0.3233, 0.8237, 0.6971], ["Zr", 0.0169, 0.8536, 0.7127], ["O", 0.25, 0.5578, 0.8494], ["O", 0.2039, 0.465, 0.7878], ["O", 0.4995, 0.6684, 0.7001], ["O", 0.827, 0.6536, 0.6396], ["Sn", 0.3713, 0.5339, 0.6682], ["O", 0.0172, 0.1804, 0.922], ["O", 0.9553, 0.2592, 0.7461], ["O", 0.5005, 0.1604, 0.698], ["O", 0.8235, 0.2931, 0.8057], ["O", 0.0173, 0.597, 0.8069], ["Sn", 0.1112, 0.9379, 0.8796], ["Sn", 0.6364, 0.1625, 0.6685], ["O", 0.4875, 0.0292, 0.8024], ["Sn", 0.8225, 0.025, 0.8441], ["O", 0.8842, 0.1723, 0.8739], ["O", 0.4677, 0.7377, 0.81], ["Sn", 0.9944, 0.3516, 0.9372], ["Sn", 0.5895, 0.9179, 0.7843], ["O", 0.9892, 0.0525, 0.6352], ["O", 0.0049, 0.7284, 0.8665], ["O", 0.1664, 0.3419, 0.6384], ["O", 0.4954, 0.0101, 0.9637], ["Sn", 0.0755, 0.1794, 0.7308], ["O", 0.0281, 0.9321, 0.6726], ["Sn", 0.0474, 0.7566, 0.7795], ["Sn", 0.178, 0.6947, 0.6681], ["O", 0.7894, 0.7406, 0.6945], ["Sn", 0.5139, 0.7651, 0.9329], ["O", 0.504, 0.5275, 0.6383], ["Sn", 0.3103, 0.9915, 0.937], ["Sn", 0.3441, 0.3805, 0.7769], ["O", 0.5104, 0.0147, 0.6391], ["Sn", 0.9937, 0.3432, 0.6653], ["Zr", 0.6703, 0.66, 0.7354], ["O", 0.8304, 0.1722, 0.9643], ["O", 0.9112, 0.867, 0.8993], ["O", 0.6785, 0.8487, 0.9658], ["O", 0.8279, 0.1848, 0.6393], ["O", 0.5111, 0.98, 0.7485], ["O", 0.4467, 0.364, 0.9145], ["O", 0.2379, 0.2946, 0.8794], ["O", 0.3227, 0.1657, 0.9633], ["O", 0.5947, 0.2637, 0.8505], ["Sn", 0.4632, 0.0416, 0.8465], ["O", 0.1757, 0.8434, 0.9644], ["O", 0.9829, 0.9902, 0.9652], ["Zr", 0.831, 0.9336, 0.6726], ["O", 0.302, 0.8128, 0.8466], ["O", 0.3165, 0.1508, 0.6373], ["O", 0.2094, 0.8395, 0.9043], ["O", 0.3563, 0.3093, 0.8182], ["O", 0.1618, 0.8916, 0.7445], ["O", 0.3415, 0.3406, 0.6797], ["Zr", 0.8537, 0.9603, 0.9315], ["Sn", 0.0833, 0.3442, 0.8675], ["O", 0.1745, 0.5095, 0.6844], ["O", 0.7019, 0.4999, 0.8947], ["O", 0.3547, 0.687, 0.9623], ["O", 0.4785, 0.0981, 0.9096], ["O", 0.8123, 0.6501, 0.9626], ["O", 0.9955, 0.6596, 0.6912], ["O", 0.8765, 0.7112, 0.7525], ["O", 0.0099, 0.1821, 0.6858], ["O", 0.2043, 0.1051, 0.7089], ["O", 0.2852, 0.3587, 0.7341], ["Sn", 0.9904, 0.2854, 0.7883], ["O", 0.3982, 0.7317, 0.8955], ["Zr", 0.1644, 0.6642, 0.8798], ["Sn", 0.8139, 0.4224, 0.8349], ["Sn", 0.4239, 0.2819, 0.7142], ["O", 0.5412, 0.5299, 0.7653], ["O", 0.6514, 0.3308, 0.9617], ["O", 0.74, 0.5565, 0.8355], ["O", 0.6776, 0.0054, 0.6891], ["Sn", 0.7859, 0.5298, 0.6751], ["O", 0.9833, 0.4688, 0.8604], ["Sn", 0.1713, 0.1474, 0.6642], ["O", 0.8208, 0.3189, 0.9157], ["O", 0.7148, 0.8114, 0.8539], ["O", 0.3299, 0.6661, 0.6397]]}, "structure_after_r2scan": {"lattice_angstrom": [[9.228, 5.328, 0.0], [-9.228, 5.328, 0.0], [0.0, 0.0, 45.491]], "sites_fractional": [["Si", 0.0024, 0.5019, 0.6019], ["Si", 0.1695, 0.8336, 0.6033], ["Si", 0.9972, 0.006, 0.601], ["Si", 0.1678, 0.334, 0.6014], ["Si", 0.3347, 0.6671, 0.6024], ["Si", 0.3313, 0.1632, 0.6019], ["Si", 0.5011, 0.5032, 0.6027], ["Si", 0.6706, 0.8335, 0.6029], ["Si", 0.5018, 0.0021, 0.6034], ["Si", 0.6661, 0.3354, 0.6039], ["Si", 0.8324, 0.664, 0.6038], ["Si", 0.8313, 0.1676, 0.6022], ["C", 0.1681, 0.6671, 0.5885], ["C", 0.3347, 0.9989, 0.5886], ["C", 0.1676, 0.1684, 0.5878], ["C", 0.3337, 0.501, 0.5886], ["C", 0.5018, 0.8338, 0.5899], ["C", 0.4998, 0.3341, 0.5897], ["C", 0.6687, 0.667, 0.5887], ["C", 0.83, 0.0017, 0.5877], ["C", 0.6666, 0.1695, 0.5892], ["C", 0.8341, 0.4995, 0.5893], ["C", 0.0001, 0.8354, 0.5906], ["C", 0.0, 0.3334, 0.589], ["Si", 0.1671, 0.6668, 0.5471], ["Si", 0.3336, 0.9995, 0.5473], ["Si", 0.167, 0.1671, 0.5467], ["Si", 0.3335, 0.5002, 0.5471], ["Si", 0.5003, 0.8333, 0.5477], ["Si", 0.5003, 0.3335, 0.5476], ["Si", 0.6672, 0.6668, 0.5474], ["Si", 0.8321, 0.0001, 0.5468], ["Si", 0.6664, 0.1673, 0.5474], ["Si", 0.833, 0.4996, 0.5475], ["Si", 0.9998, 0.8335, 0.5479], ["Si", 0.9997, 0.3331, 0.5471], ["C", 0.1667, 0.5, 0.5333], ["C", 0.3333, 0.8333, 0.5333], ["C", 0.1667, 1.0, 0.5333], ["C", 0.3333, 0.3333, 0.5333], ["C", 0.5, 0.6667, 0.5333], ["C", 0.5, 0.1667, 0.5333], ["C", 0.6667, 0.5, 0.5333], ["C", 0.8333, 0.8333, 0.5333], ["C", 0.6667, 1.0, 0.5333], ["C", 0.8333, 0.3333, 0.5333], ["C", 0.0, 0.6667, 0.5333], ["C", 0.0, 0.1667, 0.5333], ["Si", 0.1667, 0.5, 0.4917], ["Si", 0.3333, 0.8333, 0.4917], ["Si", 0.1667, 1.0, 0.4917], ["Si", 0.3333, 0.3333, 0.4917], ["Si", 0.5, 0.6667, 0.4917], ["Si", 0.5, 0.1667, 0.4917], ["Si", 0.6667, 0.5, 0.4917], ["Si", 0.8333, 0.8333, 0.4917], ["Si", 0.6667, 1.0, 0.4917], ["Si", 0.8333, 0.3333, 0.4917], ["Si", 0.0, 0.6667, 0.4917], ["Si", 0.0, 0.1667, 0.4917], ["C", 0.1667, 0.6667, 0.4779], ["C", 0.3333, 0.0, 0.4779], ["C", 0.1667, 0.1667, 0.4779], ["C", 0.3333, 0.5, 0.4779], ["C", 0.5, 0.8333, 0.4779], ["C", 0.5, 0.3333, 0.4779], ["C", 0.6667, 0.6667, 0.4779], ["C", 0.8333, 0.0, 0.4779], ["C", 0.6667, 0.1667, 0.4779], ["C", 0.8333, 0.5, 0.4779], ["C", 0.0, 0.8333, 0.4779], ["C", 0.0, 0.3333, 0.4779], ["Si", 0.1667, 0.6667, 0.4364], ["Si", 0.3333, 0.0, 0.4364], ["Si", 0.1667, 0.1667, 0.4364], ["Si", 0.3333, 0.5, 0.4364], ["Si", 0.5, 0.8333, 0.4364], ["Si", 0.5, 0.3333, 0.4364], ["Si", 0.6667, 0.6667, 0.4364], ["Si", 0.8333, 0.0, 0.4364], ["Si", 0.6667, 0.1667, 0.4364], ["Si", 0.8333, 0.5, 0.4364], ["Si", 0.0, 0.8333, 0.4364], ["Si", 0.0, 0.3333, 0.4364], ["C", 1.0, 0.5, 0.4226], ["C", 0.1667, 0.8333, 0.4226], ["C", 0.0, 0.0, 0.4226], ["C", 0.1667, 0.3333, 0.4226], ["C", 0.3333, 0.6667, 0.4226], ["C", 0.3333, 0.1667, 0.4226], ["C", 0.5, 0.5, 0.4226], ["C", 0.6667, 0.8333, 0.4226], ["C", 0.5, 1.0, 0.4226], ["C", 0.6667, 0.3333, 0.4226], ["C", 0.8333, 0.6667, 0.4226], ["C", 0.8333, 0.1667, 0.4226], ["Si", 1.0, 0.5, 0.381], ["Si", 0.1667, 0.8333, 0.381], ["Si", 0.0, 0.0, 0.381], ["Si", 0.1667, 0.3333, 0.381], ["Si", 0.3333, 0.6667, 0.381], ["Si", 0.3333, 0.1667, 0.381], ["Si", 0.5, 0.5, 0.381], ["Si", 0.6667, 0.8333, 0.381], ["Si", 0.5, 1.0, 0.381], ["Si", 0.6667, 0.3333, 0.381], ["Si", 0.8333, 0.6667, 0.381], ["Si", 0.8333, 0.1667, 0.381], ["C", 0.1667, 0.6667, 0.3672], ["C", 0.3333, 0.0, 0.3672], ["C", 0.1667, 0.1667, 0.3672], ["C", 0.3333, 0.5, 0.3672], ["C", 0.5, 0.8333, 0.3672], ["C", 0.5, 0.3333, 0.3672], ["C", 0.6667, 0.6667, 0.3672], ["C", 0.8333, 0.0, 0.3672], ["C", 0.6667, 0.1667, 0.3672], ["C", 0.8333, 0.5, 0.3672], ["C", 0.0, 0.8333, 0.3672], ["C", 0.0, 0.3333, 0.3672], ["H", 0.1667, 0.6667, 0.3436], ["H", 0.3333, 0.0, 0.3436], ["H", 0.1667, 0.1667, 0.3436], ["H", 0.3333, 0.5, 0.3436], ["H", 0.5, 0.8333, 0.3436], ["H", 0.5, 0.3333, 0.3436], ["H", 0.6667, 0.6667, 0.3436], ["H", 0.8333, 0.0, 0.3436], ["H", 0.6667, 0.1667, 0.3436], ["H", 0.8333, 0.5, 0.3436], ["H", 0.0, 0.8333, 0.3436], ["H", 0.0, 0.3333, 0.3436], ["Si", 0.0011, 0.4989, 0.9992], ["Si", 0.1656, 0.8317, 0.9998], ["Si", 0.9965, 0.9954, 0.0005], ["Si", 0.1678, 0.3327, 0.0], ["Si", 0.336, 0.6688, 0.9984], ["Si", 0.3306, 0.1649, 0.9997], ["Si", 0.4983, 0.5008, 0.0006], ["Si", 0.6684, 0.8324, 0.0017], ["Si", 0.4986, 0.9992, 0.0007], ["Si", 0.6642, 0.3322, 0.9984], ["Si", 0.8287, 0.6611, 0.9983], ["Si", 0.8319, 0.1645, 0.001], ["C", 0.1678, 0.6659, 0.0129], ["C", 0.3326, 0.9997, 0.0137], ["C", 0.1651, 0.165, 0.0133], ["C", 0.3318, 0.5005, 0.0134], ["C", 0.5005, 0.8336, 0.0137], ["C", 0.4985, 0.3322, 0.013], ["C", 0.6662, 0.665, 0.0144], ["C", 0.8333, 0.9998, 0.0146], ["C", 0.6653, 0.1666, 0.0132], ["C", 0.8323, 0.497, 0.0127], ["C", 0.9971, 0.8287, 0.0131], ["C", 0.0003, 0.3315, 0.0134], ["Si", 0.167, 0.6663, 0.0548], ["Si", 0.3331, 0.0, 0.0553], ["Si", 0.1664, 0.1664, 0.0552], ["Si", 0.3328, 0.5004, 0.0551], ["Si", 0.4996, 0.833, 0.0553], ["Si", 0.5, 0.3331, 0.0549], ["Si", 0.6669, 0.6662, 0.0554], ["Si", 0.8334, 1.0, 0.0557], ["Si", 0.6663, 0.167, 0.0552], ["Si", 0.833, 0.4994, 0.0546], ["Si", 0.9989, 0.8317, 0.0549], ["Si", 0.0003, 0.3331, 0.0552], ["C", 0.1667, 0.5, 0.0691], ["C", 0.3333, 0.8333, 0.0691], ["C", 0.1667, 1.0, 0.0691], ["C", 0.3333, 0.3333, 0.0691], ["C", 0.5, 0.6667, 0.0691], ["C", 0.5, 0.1667, 0.0691], ["C", 0.6667, 0.5, 0.0691], ["C", 0.8333, 0.8333, 0.0691], ["C", 0.6667, 1.0, 0.0691], ["C", 0.8333, 0.3333, 0.0691], ["C", 0.0, 0.6667, 0.0691], ["C", 0.0, 0.1667, 0.0691], ["Si", 0.1667, 0.5, 0.1107], ["Si", 0.3333, 0.8333, 0.1107], ["Si", 0.1667, 1.0, 0.1107], ["Si", 0.3333, 0.3333, 0.1107], ["Si", 0.5, 0.6667, 0.1107], ["Si", 0.5, 0.1667, 0.1107], ["Si", 0.6667, 0.5, 0.1107], ["Si", 0.8333, 0.8333, 0.1107], ["Si", 0.6667, 1.0, 0.1107], ["Si", 0.8333, 0.3333, 0.1107], ["Si", 0.0, 0.6667, 0.1107], ["Si", 0.0, 0.1667, 0.1107], ["C", 0.1667, 0.6667, 0.1246], ["C", 0.3333, 0.0, 0.1246], ["C", 0.1667, 0.1667, 0.1246], ["C", 0.3333, 0.5, 0.1246], ["C", 0.5, 0.8333, 0.1246], ["C", 0.5, 0.3333, 0.1246], ["C", 0.6667, 0.6667, 0.1246], ["C", 0.8333, 0.0, 0.1246], ["C", 0.6667, 0.1667, 0.1246], ["C", 0.8333, 0.5, 0.1246], ["C", 0.0, 0.8333, 0.1246], ["C", 0.0, 0.3333, 0.1246], ["Si", 0.1667, 0.6667, 0.1661], ["Si", 0.3333, 0.0, 0.1661], ["Si", 0.1667, 0.1667, 0.1661], ["Si", 0.3333, 0.5, 0.1661], ["Si", 0.5, 0.8333, 0.1661], ["Si", 0.5, 0.3333, 0.1661], ["Si", 0.6667, 0.6667, 0.1661], ["Si", 0.8333, 0.0, 0.1661], ["Si", 0.6667, 0.1667, 0.1661], ["Si", 0.8333, 0.5, 0.1661], ["Si", 0.0, 0.8333, 0.1661], ["Si", 0.0, 0.3333, 0.1661], ["C", 1.0, 0.5, 0.1798], ["C", 0.1667, 0.8333, 0.1798], ["C", 0.0, 0.0, 0.1798], ["C", 0.1667, 0.3333, 0.1798], ["C", 0.3333, 0.6667, 0.1798], ["C", 0.3333, 0.1667, 0.1798], ["C", 0.5, 0.5, 0.1798], ["C", 0.6667, 0.8333, 0.1798], ["C", 0.5, 1.0, 0.1798], ["C", 0.6667, 0.3333, 0.1798], ["C", 0.8333, 0.6667, 0.1798], ["C", 0.8333, 0.1667, 0.1798], ["Si", 1.0, 0.5, 0.2214], ["Si", 0.1667, 0.8333, 0.2214], ["Si", 0.0, 0.0, 0.2214], ["Si", 0.1667, 0.3333, 0.2214], ["Si", 0.3333, 0.6667, 0.2214], ["Si", 0.3333, 0.1667, 0.2214], ["Si", 0.5, 0.5, 0.2214], ["Si", 0.6667, 0.8333, 0.2214], ["Si", 0.5, 1.0, 0.2214], ["Si", 0.6667, 0.3333, 0.2214], ["Si", 0.8333, 0.6667, 0.2214], ["Si", 0.8333, 0.1667, 0.2214], ["C", 0.1667, 0.6667, 0.2353], ["C", 0.3333, 0.0, 0.2353], ["C", 0.1667, 0.1667, 0.2353], ["C", 0.3333, 0.5, 0.2353], ["C", 0.5, 0.8333, 0.2353], ["C", 0.5, 0.3333, 0.2353], ["C", 0.6667, 0.6667, 0.2353], ["C", 0.8333, 0.0, 0.2353], ["C", 0.6667, 0.1667, 0.2353], ["C", 0.8333, 0.5, 0.2353], ["C", 0.0, 0.8333, 0.2353], ["C", 0.0, 0.3333, 0.2353], ["H", 0.1667, 0.6667, 0.2588], ["H", 0.3333, 0.0, 0.2588], ["H", 0.1667, 0.1667, 0.2588], ["H", 0.3333, 0.5, 0.2588], ["H", 0.5, 0.8333, 0.2588], ["H", 0.5, 0.3333, 0.2588], ["H", 0.6667, 0.6667, 0.2588], ["H", 0.8333, 0.0, 0.2588], ["H", 0.6667, 0.1667, 0.2588], ["H", 0.8333, 0.5, 0.2588], ["H", 0.0, 0.8333, 0.2588], ["H", 0.0, 0.3333, 0.2588], ["O", 0.6498, 0.6872, 0.9179], ["Sn", 0.2314, 0.2362, 0.9294], ["O", 0.1879, 0.0407, 0.9155], ["O", 0.6301, 0.4589, 0.707], ["Sn", 0.6573, 0.1418, 0.9333], ["O", 0.0085, 0.4932, 0.9636], ["O", 0.493, 0.505, 0.9648], ["Sn", 0.5118, 0.8414, 0.7124], ["O", 0.6951, 0.8412, 0.6386], ["O", 0.1786, 0.8243, 0.6387], ["O", 0.9231, 0.9566, 0.7246], ["O", 0.825, 0.3406, 0.6847], ["Sn", 0.49, 0.6969, 0.8562], ["O", 0.6668, 0.9584, 0.92], ["Zr", 0.3617, 0.9961, 0.7663], ["O", 0.2675, 0.7549, 0.7761], ["O", 0.1272, 0.1582, 0.7781], ["Sn", 0.244, 0.6267, 0.8099], ["O", 0.2966, 0.0585, 0.8557], ["O", 0.014, 0.5047, 0.6388], ["O", 0.5931, 0.9276, 0.853], ["O", 0.1677, 0.3328, 0.9628], ["Sn", 0.7898, 0.6536, 0.8723], ["Zr", 0.4578, 0.3265, 0.8705], ["O", 0.0067, 0.9583, 0.8458], ["O", 0.1345, 0.4532, 0.9052], ["O", 0.0545, 0.2111, 0.8284], ["Sn", 0.168, 0.0946, 0.8195], ["O", 0.6686, 0.3374, 0.641], ["O", 0.7888, 0.9876, 0.8006], ["O", 0.4146, 0.2012, 0.7572], ["Sn", 0.6388, 0.4994, 0.9377], ["O", 0.6153, 0.7921, 0.7478], ["O", 0.5049, 0.5175, 0.8607], ["O", 0.183, 0.9355, 0.7984], ["O", 0.3275, 0.8113, 0.6966], ["Zr", 0.0233, 0.8435, 0.7122], ["O", 0.257, 0.5394, 0.8497], ["O", 0.2103, 0.4424, 0.7888], ["O", 0.5003, 0.6546, 0.6989], ["O", 0.8278, 0.6507, 0.6395], ["Sn", 0.3688, 0.5214, 0.6673], ["O", 0.0145, 0.1641, 0.921], ["O", 0.9593, 0.2434, 0.7477], ["O", 0.5038, 0.1481, 0.6975], ["O", 0.8273, 0.2671, 0.8063], ["O", 0.028, 0.5777, 0.8049], ["Sn", 0.1109, 0.9123, 0.8803], ["Sn", 0.6417, 0.1542, 0.6679], ["O", 0.4914, 0.0057, 0.8025], ["Sn", 0.8174, 0.9882, 0.8442], ["O", 0.8742, 0.1404, 0.8727], ["O", 0.4704, 0.7119, 0.81], ["Sn", 0.9944, 0.3375, 0.9383], ["Sn", 0.5885, 0.8909, 0.7841], ["O", 0.9886, 0.0453, 0.6356], ["O", 0.0061, 0.7004, 0.869], ["O", 0.1672, 0.3358, 0.6385], ["O", 0.4957, 0.0044, 0.9637], ["Sn", 0.0775, 0.1645, 0.7309], ["O", 0.0287, 0.9214, 0.6724], ["Sn", 0.0596, 0.7348, 0.7775], ["Sn", 0.1812, 0.6869, 0.667], ["O", 0.7928, 0.7277, 0.6949], ["Sn", 0.5123, 0.7461, 0.9337], ["O", 0.5039, 0.5182, 0.6382], ["Sn", 0.3134, 0.9773, 0.9373], ["Sn", 0.3502, 0.3571, 0.7774], ["O", 0.5122, 0.0095, 0.639], ["Sn", 0.9966, 0.3353, 0.665], ["Zr", 0.6783, 0.6425, 0.7357], ["O", 0.8277, 0.1645, 0.9643], ["O", 0.9095, 0.8434, 0.8992], ["O", 0.6774, 0.8376, 0.9657], ["O", 0.8292, 0.1798, 0.6394], ["O", 0.5195, 0.9636, 0.7482], ["O", 0.4389, 0.3491, 0.9162], ["O", 0.2349, 0.2662, 0.8799], ["O", 0.3182, 0.1547, 0.9631], ["O", 0.5921, 0.2303, 0.8517], ["Sn", 0.4597, 0.0083, 0.8466], ["O", 0.1722, 0.8355, 0.9643], ["O", 0.9831, 0.9856, 0.9648], ["Zr", 0.8313, 0.92, 0.6718], ["O", 0.2956, 0.7896, 0.8458], ["O", 0.3168, 0.1454, 0.6372], ["O", 0.2222, 0.8241, 0.904], ["O", 0.359, 0.2788, 0.8177], ["O", 0.1712, 0.8735, 0.7434], ["O", 0.3393, 0.3294, 0.6802], ["Zr", 0.8489, 0.9375, 0.9314], ["Sn", 0.0774, 0.311, 0.8692], ["O", 0.1755, 0.5009, 0.6843], ["O", 0.6946, 0.4735, 0.8964], ["O", 0.3513, 0.6819, 0.9621], ["O", 0.4809, 0.0921, 0.9097], ["O", 0.8102, 0.6455, 0.9625], ["O", 0.998, 0.6506, 0.6904], ["O", 0.8858, 0.6963, 0.7521], ["O", 0.0136, 0.1745, 0.6863], ["O", 0.2069, 0.0902, 0.7083], ["O", 0.2877, 0.3404, 0.735], ["Sn", 0.9985, 0.2653, 0.7896], ["O", 0.4008, 0.7047, 0.8955], ["Zr", 0.1703, 0.6413, 0.8803], ["Sn", 0.8055, 0.3797, 0.8376], ["Sn", 0.4262, 0.2684, 0.7135], ["O", 0.5454, 0.5089, 0.765], ["O", 0.6523, 0.3258, 0.9614], ["O", 0.7525, 0.5287, 0.8363], ["O", 0.6805, 0.9935, 0.6889], ["Sn", 0.7886, 0.5199, 0.6738], ["O", 0.9892, 0.4416, 0.8593], ["Sn", 0.1706, 0.1372, 0.6639], ["O", 0.8241, 0.3004, 0.9144], ["O", 0.7136, 0.7746, 0.8532], ["O", 0.3299, 0.6588, 0.6394]]}, "definitions": "The barrier for holes is the channel's valence edge less the insulator's, and that for electrons is the insulator's conduction edge less the channel's. By our own rule, the glass's valence edge passes over one filled level for every 20 anions, which in oxides usually puts it 0.2 to 0.7 eV under the highest, and with nitrogen can put it further. Its conduction edge passes over up to as many empty levels that are spread over fewer than ten atoms.", "run_times": ["r²SCAN and HSE06 on the channel's crystal (8 atoms): 8 s on 16 vCPUs (Intel Xeon).", "melt, quench and vibrations of the glass with PET-MAD, 6 runs (105 atoms): 1,659 to 2,196 s each on 4 vCPUs (AMD EPYC).", "r²SCAN relaxation of the glass in the DFT code, 6 runs (105 atoms): 96 to 334 s each on 16 vCPUs (AMD EPYC, Intel Xeon).", "levels of the glass in the DFT code, once with HSE06 and twice with dielectric-dependent PBE0, 6 runs (105 atoms): 301 to 720 s each on 16 vCPUs (AMD EPYC, Intel Xeon).", "melt and quench of the insulator on the channel with PET-MAD, 10 runs (285 atoms): 817 to 1,565 s each on 16 vCPUs (AMD EPYC, Intel Xeon).", "r²SCAN relaxation of the stack in the DFT code, 10 runs (381 atoms): 225 to 1,182 s each on 16 vCPUs (Intel Xeon)."]}